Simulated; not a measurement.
{"material": "amorphous Al₀.₉Ta₀.₁O₁.₆ on GaN", "family": "amorphous insulators on GaN and silicon carbide", "design": {"channel": "GaN", "host": "Al", "guest": "Ta", "share": 0.1, "nitrogen": 0}, "what": "one periodic stack of amorphous Al₀.₉Ta₀.₁O₁.₆ and GaN(0001), with two interfaces", "formula": "Al43Ga120Ta5H18N120O86", "method": "Quenched from the melt with the learned potential PET-MAD, and partly relaxed in r²SCAN with the channel's inner planes held. The barriers use this stack's line-up, HSE06 edges for the channel, and dielectric-dependent PBE0 edges for the vibrating glass. The channel is two mirrored halves, whose backs are capped with hydrogen and face each other across a gap.", "check_against_measurements": {"summary": "Barriers for holes were compared with 18 photoemission values from three groups, mostly of simple oxides on GaN. A change of insulator within one group's values was 0.63 eV off, against 1.03 eV for predicting no change, but among the metal oxides alone it was hardly better than predicting no change. Barriers for electrons failed the same check (1.6 eV off, no better than no change), and oxynitrides, the interface's own dipole and the other properties are unchecked.", "properties": {"barrier for holes": {"bar": "missed, with an error in a change of 0.63 eV, where 0.5 was allowed and predicting no change gives 1.03", "least_change_taken_as_resolved": "0.65 eV"}}, "failed": {"barrier for electrons": "an error in a change of 1.63 eV, against a bar of 0.50 and 1.60 for predicting no change"}}, "known_limit": "Against 12 measured cases on GaN and SiC, ten of this method's conduction edges were within about 0.8 eV, as often high as low. MgO's was about 3 eV too low, and that of an oxide of Al and Ti 1.5 eV too high. So a change in the barrier for electrons between insulators was no better than predicting none.", "caveats": ["By our own rule, a cell is partly crystallised if its cations' strongest Bragg peak is over half a perfect crystal's. Glassy ones have 0.15 to 0.4 of it, and some lie between.", "The hybrid's gaps of these glasses can miss those of real films by about 2 eV either way. Silica's is 9.9 eV against a measured 8.9 (Afanas'ev and Stesmans, 2000), and MgO's barriers on GaN are 2.3 eV for holes and 0.1 for electrons, against a measured 1.2 and 2.8 (Supardan and colleagues, 2019)."], "against_photoemission": "This very pair wasn't compared. In the check's Al₂O₃ on GaN, the insulator's conduction edge over the channel's valence edge is 0.13 eV above the median of 3 series of measurements (whose values span 0.8 eV), and the barrier for holes is within 0.1 eV of the median of 2 series of measurements (whose values span 0.8 eV). This design may miss by another amount.", "quench_ps": 13.8, "partly_crystallised": false, "strongest_bragg_peak_of_the_cations": 0.192, "barriers_ev": {"electrons": 2.15, "holes": 1.853}, "r2scan_gap_at_one_k_point_ev": 2.383, "largest_force_left_ev_angstrom": 0.134, "structure_from_learned_potential": {"lattice_angstrom": [[9.567, 5.524, 0.0], [-9.567, 5.524, 0.0], [0.0, 0.0, 45.402]], "sites_fractional": [["Ga", 0.0005, 0.5104, 0.6162], ["Ga", 0.1716, 0.8352, 0.6158], ["Ga", 0.9996, 0.9996, 0.6171], ["Ga", 0.1648, 0.3301, 0.6178], ["Ga", 0.3289, 0.6672, 0.6189], ["Ga", 0.3282, 0.1631, 0.6197], ["Ga", 0.5009, 0.5069, 0.6191], ["Ga", 0.6645, 0.8322, 0.6183], ["Ga", 0.4976, 0.0052, 0.6192], ["Ga", 0.6757, 0.3393, 0.6193], ["Ga", 0.8295, 0.6657, 0.6155], ["Ga", 0.8299, 0.1651, 0.6167], ["N", 0.1706, 0.6688, 0.6016], ["N", 0.3364, 0.0068, 0.6026], ["N", 0.1656, 0.1656, 0.6033], ["N", 0.3298, 0.5001, 0.6043], ["N", 0.4981, 0.8362, 0.6058], ["N", 0.5006, 0.3353, 0.6077], ["N", 0.6631, 0.6687, 0.6027], ["N", 0.8318, 0.9982, 0.6035], ["N", 0.6652, 0.1682, 0.6036], ["N", 0.8321, 0.5011, 0.6016], ["N", 0.0008, 0.8334, 0.6043], ["N", 0.9989, 0.3363, 0.6058], ["Ga", 0.1678, 0.6668, 0.5598], ["Ga", 0.3346, 0.0017, 0.5605], ["Ga", 0.1671, 0.1665, 0.5606], ["Ga", 0.333, 0.5004, 0.5613], ["Ga", 0.4994, 0.8339, 0.5617], ["Ga", 0.5002, 0.3334, 0.5624], ["Ga", 0.6655, 0.6668, 0.5603], ["Ga", 0.8329, 0.9993, 0.5606], ["Ga", 0.6658, 0.1668, 0.5609], ["Ga", 0.8327, 0.4994, 0.5598], ["Ga", 0.0004, 0.8333, 0.5607], ["Ga", 0.0002, 0.334, 0.5613], ["N", 0.0, 0.5, 0.5467], ["N", 0.1667, 0.8333, 0.5467], ["N", 0.0, 0.0, 0.5467], ["N", 0.1667, 0.3333, 0.5467], ["N", 0.3333, 0.6667, 0.5467], ["N", 0.3333, 0.1667, 0.5467], ["N", 0.5, 0.5, 0.5467], ["N", 0.6667, 0.8333, 0.5467], ["N", 0.5, 0.0, 0.5467], ["N", 0.6667, 0.3333, 0.5467], ["N", 0.8333, 0.6667, 0.5467], ["N", 0.8333, 0.1667, 0.5467], ["Ga", 0.0, 0.5, 0.5036], ["Ga", 0.1667, 0.8333, 0.5036], ["Ga", 0.0, 0.0, 0.5036], ["Ga", 0.1667, 0.3333, 0.5036], ["Ga", 0.3333, 0.6667, 0.5036], ["Ga", 0.3333, 0.1667, 0.5036], ["Ga", 0.5, 0.5, 0.5036], ["Ga", 0.6667, 0.8333, 0.5036], ["Ga", 0.5, 0.0, 0.5036], ["Ga", 0.6667, 0.3333, 0.5036], ["Ga", 0.8333, 0.6667, 0.5036], ["Ga", 0.8333, 0.1667, 0.5036], ["N", 0.1667, 0.6667, 0.4895], ["N", 0.3333, 1.0, 0.4895], ["N", 0.1667, 0.1667, 0.4895], ["N", 0.3333, 0.5, 0.4895], ["N", 0.5, 0.8333, 0.4895], ["N", 0.5, 0.3333, 0.4895], ["N", 0.6667, 0.6667, 0.4895], ["N", 0.8333, 1.0, 0.4895], ["N", 0.6667, 0.1667, 0.4895], ["N", 0.8333, 0.5, 0.4895], ["N", 0.0, 0.8333, 0.4895], ["N", 1.0, 0.3333, 0.4895], ["Ga", 0.1667, 0.6667, 0.4464], ["Ga", 0.3333, 1.0, 0.4464], ["Ga", 0.1667, 0.1667, 0.4464], ["Ga", 0.3333, 0.5, 0.4464], ["Ga", 0.5, 0.8333, 0.4464], ["Ga", 0.5, 0.3333, 0.4464], ["Ga", 0.6667, 0.6667, 0.4464], ["Ga", 0.8333, 1.0, 0.4464], ["Ga", 0.6667, 0.1667, 0.4464], ["Ga", 0.8333, 0.5, 0.4464], ["Ga", 0.0, 0.8333, 0.4464], ["Ga", 1.0, 0.3333, 0.4464], ["N", 0.0, 0.5, 0.4323], ["N", 0.1667, 0.8333, 0.4323], ["N", 0.0, 0.0, 0.4323], ["N", 0.1667, 0.3333, 0.4323], ["N", 0.3333, 0.6667, 0.4323], ["N", 0.3333, 0.1667, 0.4323], ["N", 0.5, 0.5, 0.4323], ["N", 0.6667, 0.8333, 0.4323], ["N", 0.5, 0.0, 0.4323], ["N", 0.6667, 0.3333, 0.4323], ["N", 0.8333, 0.6667, 0.4323], ["N", 0.8333, 0.1667, 0.4323], ["Ga", 0.0, 0.5, 0.3892], ["Ga", 0.1667, 0.8333, 0.3892], ["Ga", 0.0, 0.0, 0.3892], ["Ga", 0.1667, 0.3333, 0.3892], ["Ga", 0.3333, 0.6667, 0.3892], ["Ga", 0.3333, 0.1667, 0.3892], ["Ga", 0.5, 0.5, 0.3892], ["Ga", 0.6667, 0.8333, 0.3892], ["Ga", 0.5, 0.0, 0.3892], ["Ga", 0.6667, 0.3333, 0.3892], ["Ga", 0.8333, 0.6667, 0.3892], ["Ga", 0.8333, 0.1667, 0.3892], ["N", 0.1667, 0.6667, 0.3751], ["N", 0.3333, 1.0, 0.3751], ["N", 0.1667, 0.1667, 0.3751], ["N", 0.3333, 0.5, 0.3751], ["N", 0.5, 0.8333, 0.3751], ["N", 0.5, 0.3333, 0.3751], ["N", 0.6667, 0.6667, 0.3751], ["N", 0.8333, 1.0, 0.3751], ["N", 0.6667, 0.1667, 0.3751], ["N", 0.8333, 0.5, 0.3751], ["N", 0.0, 0.8333, 0.3751], ["N", 1.0, 0.3333, 0.3751], ["H", 0.3333, 1.0, 0.3526], ["H", 0.1667, 0.1667, 0.3526], ["H", 0.3333, 0.5, 0.3526], ["H", 0.5, 0.8333, 0.3526], ["H", 0.6667, 0.6667, 0.3526], ["H", 0.6667, 0.1667, 0.3526], ["H", 0.8333, 0.5, 0.3526], ["H", 0.0, 0.8333, 0.3526], ["H", 1.0, 0.3333, 0.3526], ["Ga", 0.9994, 0.5022, 0.9996], ["Ga", 0.1734, 0.8344, 0.0019], ["Ga", 0.0141, 0.0032, 0.0005], ["Ga", 0.1701, 0.3343, 0.0019], ["Ga", 0.3393, 0.6703, 0.9992], ["Ga", 0.3383, 0.1683, 0.9985], ["Ga", 0.5057, 0.5086, 0.9989], ["Ga", 0.674, 0.843, 0.0009], ["Ga", 0.5046, 0.0044, 0.0019], ["Ga", 0.6714, 0.335, 0.9991], ["Ga", 0.8398, 0.6728, 0.9991], ["Ga", 0.8403, 0.1725, 0.0036], ["N", 0.1704, 0.6646, 0.0141], ["N", 0.3368, 0.0031, 0.0151], ["N", 0.1754, 0.17, 0.0148], ["N", 0.3375, 0.5036, 0.0136], ["N", 0.5049, 0.8368, 0.0147], ["N", 0.5042, 0.3389, 0.012], ["N", 0.6738, 0.6742, 0.0134], ["N", 0.8448, 0.0045, 0.0142], ["N", 0.6702, 0.1697, 0.0156], ["N", 0.8327, 0.5032, 0.0141], ["N", 0.0064, 0.8341, 0.0151], ["N", 0.0068, 0.3411, 0.0151], ["Ga", 0.1671, 0.6658, 0.057], ["Ga", 0.3335, 0.0007, 0.0575], ["Ga", 0.1681, 0.1666, 0.0574], ["Ga", 0.3343, 0.501, 0.0569], ["Ga", 0.5004, 0.8335, 0.0574], ["Ga", 0.5004, 0.3339, 0.0561], ["Ga", 0.668, 0.6675, 0.0567], ["Ga", 0.8352, 0.0002, 0.0573], ["Ga", 0.6665, 0.1673, 0.0578], ["Ga", 0.833, 0.5004, 0.0568], ["Ga", 0.0004, 0.833, 0.0575], ["Ga", 0.0014, 0.3353, 0.0577], ["N", 0.0, 0.5, 0.0713], ["N", 0.1667, 0.8333, 0.0713], ["N", 0.0, 0.0, 0.0713], ["N", 0.1667, 0.3333, 0.0713], ["N", 0.3333, 0.6667, 0.0713], ["N", 0.3333, 0.1667, 0.0713], ["N", 0.5, 0.5, 0.0713], ["N", 0.6667, 0.8333, 0.0713], ["N", 0.5, 0.0, 0.0713], ["N", 0.6667, 0.3333, 0.0713], ["N", 0.8333, 0.6667, 0.0713], ["N", 0.8333, 0.1667, 0.0713], ["Ga", 0.0, 0.5, 0.1144], ["Ga", 0.1667, 0.8333, 0.1144], ["Ga", 0.0, 0.0, 0.1144], ["Ga", 0.1667, 0.3333, 0.1144], ["Ga", 0.3333, 0.6667, 0.1144], ["Ga", 0.3333, 0.1667, 0.1144], ["Ga", 0.5, 0.5, 0.1144], ["Ga", 0.6667, 0.8333, 0.1144], ["Ga", 0.5, 0.0, 0.1144], ["Ga", 0.6667, 0.3333, 0.1144], ["Ga", 0.8333, 0.6667, 0.1144], ["Ga", 0.8333, 0.1667, 0.1144], ["N", 0.1667, 0.6667, 0.1285], ["N", 0.3333, 1.0, 0.1285], ["N", 0.1667, 0.1667, 0.1285], ["N", 0.3333, 0.5, 0.1285], ["N", 0.5, 0.8333, 0.1285], ["N", 0.5, 0.3333, 0.1285], ["N", 0.6667, 0.6667, 0.1285], ["N", 0.8333, 1.0, 0.1285], ["N", 0.6667, 0.1667, 0.1285], ["N", 0.8333, 0.5, 0.1285], ["N", 0.0, 0.8333, 0.1285], ["N", 1.0, 0.3333, 0.1285], ["Ga", 0.1667, 0.6667, 0.1716], ["Ga", 0.3333, 1.0, 0.1716], ["Ga", 0.1667, 0.1667, 0.1716], ["Ga", 0.3333, 0.5, 0.1716], ["Ga", 0.5, 0.8333, 0.1716], ["Ga", 0.5, 0.3333, 0.1716], ["Ga", 0.6667, 0.6667, 0.1716], ["Ga", 0.8333, 1.0, 0.1716], ["Ga", 0.6667, 0.1667, 0.1716], ["Ga", 0.8333, 0.5, 0.1716], ["Ga", 0.0, 0.8333, 0.1716], ["Ga", 1.0, 0.3333, 0.1716], ["N", 0.0, 0.5, 0.1857], ["N", 0.1667, 0.8333, 0.1857], ["N", 0.0, 0.0, 0.1857], ["N", 0.1667, 0.3333, 0.1857], ["N", 0.3333, 0.6667, 0.1857], ["N", 0.3333, 0.1667, 0.1857], ["N", 0.5, 0.5, 0.1857], ["N", 0.6667, 0.8333, 0.1857], ["N", 0.5, 0.0, 0.1857], ["N", 0.6667, 0.3333, 0.1857], ["N", 0.8333, 0.6667, 0.1857], ["N", 0.8333, 0.1667, 0.1857], ["Ga", 0.0, 0.5, 0.2288], ["Ga", 0.1667, 0.8333, 0.2288], ["Ga", 0.0, 0.0, 0.2288], ["Ga", 0.1667, 0.3333, 0.2288], ["Ga", 0.3333, 0.6667, 0.2288], ["Ga", 0.3333, 0.1667, 0.2288], ["Ga", 0.5, 0.5, 0.2288], ["Ga", 0.6667, 0.8333, 0.2288], ["Ga", 0.5, 0.0, 0.2288], ["Ga", 0.6667, 0.3333, 0.2288], ["Ga", 0.8333, 0.6667, 0.2288], ["Ga", 0.8333, 0.1667, 0.2288], ["N", 0.1667, 0.6667, 0.2429], ["N", 0.3333, 1.0, 0.2429], ["N", 0.1667, 0.1667, 0.2429], ["N", 0.3333, 0.5, 0.2429], ["N", 0.5, 0.8333, 0.2429], ["N", 0.5, 0.3333, 0.2429], ["N", 0.6667, 0.6667, 0.2429], ["N", 0.8333, 1.0, 0.2429], ["N", 0.6667, 0.1667, 0.2429], ["N", 0.8333, 0.5, 0.2429], ["N", 0.0, 0.8333, 0.2429], ["N", 1.0, 0.3333, 0.2429], ["H", 0.3333, 1.0, 0.2654], ["H", 0.1667, 0.1667, 0.2654], ["H", 0.3333, 0.5, 0.2654], ["H", 0.5, 0.8333, 0.2654], ["H", 0.6667, 0.6667, 0.2654], ["H", 0.6667, 0.1667, 0.2654], ["H", 0.8333, 0.5, 0.2654], ["H", 0.0, 0.8333, 0.2654], ["H", 1.0, 0.3333, 0.2654], ["O", 0.3194, 0.6661, 0.6611], ["Al", 0.2548, 0.2521, 0.875], ["Al", 0.0265, 0.2876, 0.7751], ["O", 0.2368, 0.8436, 0.7047], ["O", 0.6676, 0.3015, 0.9588], ["O", 0.8637, 0.015, 0.826], ["O", 0.6649, 0.8284, 0.66], ["O", 0.3128, 0.108, 0.766], ["O", 0.942, 0.7364, 0.7027], ["O", 0.8482, 0.1895, 0.9639], ["O", 0.1804, 0.624, 0.7559], ["O", 0.1649, 0.3046, 0.9621], ["O", 0.5034, 0.9987, 0.864], ["O", 0.6536, 0.8659, 0.866], ["O", 0.8134, 0.192, 0.8608], ["O", 0.6131, 0.2796, 0.7576], ["Al", 0.7921, 0.9635, 0.7893], ["O", 0.7153, 0.1456, 0.9182], ["O", 0.3095, 0.9589, 0.9173], ["Al", 0.18, 0.6989, 0.6767], ["Al", 0.3584, 0.8555, 0.9414], ["O", 0.6661, 0.8522, 0.7625], ["O", 0.4292, 0.1244, 0.7106], ["Al", 0.5033, 0.2486, 0.8377], ["O", 0.3237, 0.7013, 0.8646], ["Al", 0.7231, 0.0242, 0.8441], ["Al", 0.8583, 0.1607, 0.7294], ["O", 0.7202, 0.4514, 0.7074], ["O", 0.5181, 0.5663, 0.9599], ["O", 0.509, 0.0553, 0.6602], ["O", 0.5092, 0.9785, 0.7567], ["Al", 0.1946, 0.9591, 0.7871], ["O", 0.8979, 0.0668, 0.7056], ["Al", 0.5584, 0.1308, 0.734], ["O", 0.3557, 0.1702, 0.8614], ["O", 0.6648, 0.3333, 0.8558], ["Al", 0.7088, 0.4554, 0.7448], ["Al", 0.0961, 0.856, 0.721], ["O", 0.6619, 0.5919, 0.8599], ["O", 0.2821, 0.1175, 0.6602], ["Al", 0.517, 0.823, 0.7429], ["O", 0.1768, 0.3003, 0.6582], ["O", 0.1839, 0.8126, 0.9612], ["O", 0.891, 0.5423, 0.7565], ["Al", 0.4852, 0.8382, 0.878], ["O", 0.0721, 0.8389, 0.7606], ["Al", 0.2699, 0.5711, 0.7776], ["O", 0.8924, 0.1116, 0.766], ["Al", 0.008, 0.0056, 0.8403], ["O", 0.6429, 0.9905, 0.809], ["O", 0.0196, 0.5993, 0.6519], ["O", 0.9992, 0.3453, 0.9197], ["Al", 0.2835, 0.521, 0.8758], ["O", 0.3496, 0.1451, 0.958], ["O", 0.7418, 0.3441, 0.6579], ["O", 0.4377, 0.6335, 0.7587], ["O", 0.151, 0.0324, 0.7121], ["Al", 0.1397, 0.1293, 0.6797], ["O", 0.5457, 0.6514, 0.8116], ["Al", 0.3493, 0.4481, 0.7387], ["O", 0.8321, 0.8133, 0.7915], ["O", 0.3508, 0.4287, 0.8543], ["Al", 0.8361, 0.3263, 0.94], ["O", 0.4438, 0.6145, 0.8997], ["Al", 0.4677, 0.2665, 0.7802], ["Al", 0.379, 0.0386, 0.8822], ["O", 0.5226, 0.1873, 0.9032], ["O", 0.817, 0.3984, 0.9046], ["O", 0.4739, 0.5348, 0.6585], ["Al", 0.9978, 0.2822, 0.8474], ["Ta", 0.5329, 0.7024, 0.9339], ["O", 0.7924, 0.5536, 0.8134], ["Al", 0.0412, 0.7753, 0.8826], ["O", 0.237, 0.8534, 0.6531], ["O", 0.9643, 0.3372, 0.7426], ["O", 0.2606, 0.6225, 0.8128], ["O", 0.039, 0.5612, 0.7016], ["Al", 0.0181, 0.6826, 0.9438], ["O", 0.2271, 0.3681, 0.9006], ["Al", 0.0257, 0.5199, 0.7387], ["Ta", 0.0842, 0.2361, 0.9266], ["Al", 0.3244, 0.4162, 0.6787], ["O", 0.4923, 0.007, 0.9613], ["O", 0.7271, 0.7635, 0.9144], ["O", 0.9264, 0.8518, 0.8647], ["Al", 0.5083, 0.5164, 0.8343], ["O", 0.0313, 0.8495, 0.9173], ["O", 0.3731, 0.7086, 0.9587], ["Al", 0.897, 0.8683, 0.9359], ["O", 0.5227, 0.8262, 0.706], ["Al", 0.9925, 0.493, 0.892], ["O", 0.5057, 0.1574, 0.8067], ["O", 0.0837, 0.6563, 0.9102], ["Al", 0.7586, 0.0439, 0.9393], ["O", 0.0565, 0.7158, 0.8109], ["O", 0.6943, 0.5905, 0.762], ["O", 0.7806, 0.6209, 0.6539], ["Al", 0.8209, 0.9865, 0.6727], ["O", 0.8773, 0.7107, 0.9589], ["O", 0.3748, 0.5446, 0.7059], ["Al", 0.485, 0.698, 0.6795], ["O", 0.2114, 0.3929, 0.7661], ["O", 0.9596, 0.5052, 0.9598], ["O", 0.984, 0.0103, 0.6579], ["Al", 0.7417, 0.7681, 0.8744], ["Al", 0.6949, 0.2352, 0.8866], ["O", 0.9402, 0.6016, 0.8662], ["O", 0.2673, 0.2835, 0.7069], ["Al", 0.3379, 0.9996, 0.6787], ["Al", 0.6167, 0.6838, 0.7772], ["O", 0.6849, 0.8781, 0.9593], ["Ta", 0.8661, 0.5674, 0.6818], ["O", 0.7057, 0.16, 0.7128], ["O", 0.0105, 0.3204, 0.8106], ["O", 0.0828, 0.1781, 0.8576], ["Al", 0.5047, 0.0067, 0.7957], ["O", 0.491, 0.854, 0.9166], ["O", 0.4321, 0.3535, 0.7495], ["O", 0.1205, 0.0055, 0.8144], ["O", 0.1876, 0.1374, 0.9096], ["O", 0.3196, 0.898, 0.8037], ["Al", 0.314, 0.1743, 0.7287], ["Al", 0.5121, 0.1615, 0.9417], ["Al", 0.7715, 0.5178, 0.8511], ["Ta", 0.8942, 0.6838, 0.785], ["O", 0.2063, 0.8665, 0.8633], ["O", 0.4905, 0.3692, 0.8136], ["O", 0.0485, 0.9942, 0.9607], ["O", 0.7913, 0.1193, 0.6567], ["Al", 0.1933, 0.0137, 0.9353], ["Al", 0.6829, 0.1768, 0.6732], ["O", 0.0912, 0.4508, 0.8664], ["Ta", 0.217, 0.7473, 0.8306], ["O", 0.9068, 0.0413, 0.9239]]}, "structure_after_r2scan": {"lattice_angstrom": [[9.567, 5.524, 0.0], [-9.567, 5.524, 0.0], [0.0, 0.0, 45.402]], "sites_fractional": [["Ga", 0.9987, 0.5079, 0.616], ["Ga", 0.1698, 0.8337, 0.6158], ["Ga", 0.998, 0.9981, 0.6168], ["Ga", 0.1634, 0.3285, 0.6178], ["Ga", 0.3272, 0.6654, 0.6188], ["Ga", 0.3261, 0.1605, 0.6197], ["Ga", 0.4985, 0.5042, 0.619], ["Ga", 0.663, 0.8304, 0.6183], ["Ga", 0.4963, 0.0034, 0.6189], ["Ga", 0.6738, 0.3366, 0.6192], ["Ga", 0.8278, 0.6635, 0.6157], ["Ga", 0.8278, 0.163, 0.6168], ["N", 0.1688, 0.6674, 0.6017], ["N", 0.3348, 0.0044, 0.6027], ["N", 0.1644, 0.164, 0.6032], ["N", 0.3283, 0.4987, 0.6042], ["N", 0.4966, 0.8344, 0.6057], ["N", 0.4988, 0.333, 0.6076], ["N", 0.6616, 0.6665, 0.603], ["N", 0.8301, 0.9967, 0.6034], ["N", 0.6636, 0.1661, 0.6034], ["N", 0.8305, 0.4993, 0.6017], ["N", 0.9988, 0.8313, 0.6042], ["N", 0.9971, 0.334, 0.6056], ["Ga", 0.1678, 0.6669, 0.5599], ["Ga", 0.3345, 0.0015, 0.5605], ["Ga", 0.1671, 0.1664, 0.5606], ["Ga", 0.3327, 0.5003, 0.5612], ["Ga", 0.4993, 0.8338, 0.5617], ["Ga", 0.4999, 0.3332, 0.5624], ["Ga", 0.6655, 0.6666, 0.5605], ["Ga", 0.8326, 0.9991, 0.5606], ["Ga", 0.6656, 0.1666, 0.5609], ["Ga", 0.8325, 0.4993, 0.5599], ["Ga", 0.0001, 0.8331, 0.5608], ["Ga", 1.0, 0.3336, 0.5613], ["N", 0.0, 0.5, 0.5467], ["N", 0.1667, 0.8333, 0.5467], ["N", 0.0, 0.0, 0.5467], ["N", 0.1667, 0.3333, 0.5467], ["N", 0.3333, 0.6667, 0.5467], ["N", 0.3333, 0.1667, 0.5467], ["N", 0.5, 0.5, 0.5467], ["N", 0.6667, 0.8333, 0.5467], ["N", 0.5, 0.0, 0.5467], ["N", 0.6667, 0.3333, 0.5467], ["N", 0.8333, 0.6667, 0.5467], ["N", 0.8333, 0.1667, 0.5467], ["Ga", 0.0, 0.5, 0.5036], ["Ga", 0.1667, 0.8333, 0.5036], ["Ga", 0.0, 0.0, 0.5036], ["Ga", 0.1667, 0.3333, 0.5036], ["Ga", 0.3333, 0.6667, 0.5036], ["Ga", 0.3333, 0.1667, 0.5036], ["Ga", 0.5, 0.5, 0.5036], ["Ga", 0.6667, 0.8333, 0.5036], ["Ga", 0.5, 0.0, 0.5036], ["Ga", 0.6667, 0.3333, 0.5036], ["Ga", 0.8333, 0.6667, 0.5036], ["Ga", 0.8333, 0.1667, 0.5036], ["N", 0.1667, 0.6667, 0.4895], ["N", 0.3333, 1.0, 0.4895], ["N", 0.1667, 0.1667, 0.4895], ["N", 0.3333, 0.5, 0.4895], ["N", 0.5, 0.8333, 0.4895], ["N", 0.5, 0.3333, 0.4895], ["N", 0.6667, 0.6667, 0.4895], ["N", 0.8333, 1.0, 0.4895], ["N", 0.6667, 0.1667, 0.4895], ["N", 0.8333, 0.5, 0.4895], ["N", 0.0, 0.8333, 0.4895], ["N", 1.0, 0.3333, 0.4895], ["Ga", 0.1667, 0.6667, 0.4464], ["Ga", 0.3333, 1.0, 0.4464], ["Ga", 0.1667, 0.1667, 0.4464], ["Ga", 0.3333, 0.5, 0.4464], ["Ga", 0.5, 0.8333, 0.4464], ["Ga", 0.5, 0.3333, 0.4464], ["Ga", 0.6667, 0.6667, 0.4464], ["Ga", 0.8333, 1.0, 0.4464], ["Ga", 0.6667, 0.1667, 0.4464], ["Ga", 0.8333, 0.5, 0.4464], ["Ga", 0.0, 0.8333, 0.4464], ["Ga", 1.0, 0.3333, 0.4464], ["N", 0.0, 0.5, 0.4323], ["N", 0.1667, 0.8333, 0.4323], ["N", 0.0, 0.0, 0.4323], ["N", 0.1667, 0.3333, 0.4323], ["N", 0.3333, 0.6667, 0.4323], ["N", 0.3333, 0.1667, 0.4323], ["N", 0.5, 0.5, 0.4323], ["N", 0.6667, 0.8333, 0.4323], ["N", 0.5, 0.0, 0.4323], ["N", 0.6667, 0.3333, 0.4323], ["N", 0.8333, 0.6667, 0.4323], ["N", 0.8333, 0.1667, 0.4323], ["Ga", 0.0, 0.5, 0.3892], ["Ga", 0.1667, 0.8333, 0.3892], ["Ga", 0.0, 0.0, 0.3892], ["Ga", 0.1667, 0.3333, 0.3892], ["Ga", 0.3333, 0.6667, 0.3892], ["Ga", 0.3333, 0.1667, 0.3892], ["Ga", 0.5, 0.5, 0.3892], ["Ga", 0.6667, 0.8333, 0.3892], ["Ga", 0.5, 0.0, 0.3892], ["Ga", 0.6667, 0.3333, 0.3892], ["Ga", 0.8333, 0.6667, 0.3892], ["Ga", 0.8333, 0.1667, 0.3892], ["N", 0.1667, 0.6667, 0.3751], ["N", 0.3333, 1.0, 0.3751], ["N", 0.1667, 0.1667, 0.3751], ["N", 0.3333, 0.5, 0.3751], ["N", 0.5, 0.8333, 0.3751], ["N", 0.5, 0.3333, 0.3751], ["N", 0.6667, 0.6667, 0.3751], ["N", 0.8333, 1.0, 0.3751], ["N", 0.6667, 0.1667, 0.3751], ["N", 0.8333, 0.5, 0.3751], ["N", 0.0, 0.8333, 0.3751], ["N", 1.0, 0.3333, 0.3751], ["H", 0.3333, 1.0, 0.3526], ["H", 0.1667, 0.1667, 0.3526], ["H", 0.3333, 0.5, 0.3526], ["H", 0.5, 0.8333, 0.3526], ["H", 0.6667, 0.6667, 0.3526], ["H", 0.6667, 0.1667, 0.3526], ["H", 0.8333, 0.5, 0.3526], ["H", 0.0, 0.8333, 0.3526], ["H", 1.0, 0.3333, 0.3526], ["Ga", 0.9967, 0.4992, 0.9995], ["Ga", 0.1707, 0.8318, 0.0018], ["Ga", 0.0113, 0.0009, 0.0002], ["Ga", 0.168, 0.3319, 0.0016], ["Ga", 0.3367, 0.6678, 0.9994], ["Ga", 0.3356, 0.1654, 0.9982], ["Ga", 0.5031, 0.506, 0.999], ["Ga", 0.6716, 0.8404, 0.0007], ["Ga", 0.5022, 0.0018, 0.0017], ["Ga", 0.6688, 0.3323, 0.9987], ["Ga", 0.837, 0.6702, 0.9992], ["Ga", 0.8379, 0.1696, 0.0034], ["N", 0.1679, 0.6623, 0.014], ["N", 0.3347, 0.0007, 0.0149], ["N", 0.1733, 0.1676, 0.0146], ["N", 0.3352, 0.5013, 0.0136], ["N", 0.503, 0.8347, 0.0146], ["N", 0.5018, 0.3363, 0.0119], ["N", 0.6711, 0.672, 0.0134], ["N", 0.8425, 0.0021, 0.0141], ["N", 0.6683, 0.1675, 0.0154], ["N", 0.8303, 0.5007, 0.014], ["N", 0.0043, 0.8325, 0.015], ["N", 0.0045, 0.3384, 0.0149], ["Ga", 0.1667, 0.6655, 0.057], ["Ga", 0.3332, 0.0005, 0.0574], ["Ga", 0.1679, 0.1663, 0.0572], ["Ga", 0.3339, 0.5007, 0.0569], ["Ga", 0.5002, 0.8335, 0.0573], ["Ga", 0.5002, 0.3336, 0.056], ["Ga", 0.6678, 0.6673, 0.0567], ["Ga", 0.8349, 0.9998, 0.0573], ["Ga", 0.6663, 0.1671, 0.0577], ["Ga", 0.8325, 0.5001, 0.0568], ["Ga", 0.0003, 0.833, 0.0574], ["Ga", 0.0012, 0.3352, 0.0576], ["N", 0.0, 0.5, 0.0713], ["N", 0.1667, 0.8333, 0.0713], ["N", 0.0, 0.0, 0.0713], ["N", 0.1667, 0.3333, 0.0713], ["N", 0.3333, 0.6667, 0.0713], ["N", 0.3333, 0.1667, 0.0713], ["N", 0.5, 0.5, 0.0713], ["N", 0.6667, 0.8333, 0.0713], ["N", 0.5, 0.0, 0.0713], ["N", 0.6667, 0.3333, 0.0713], ["N", 0.8333, 0.6667, 0.0713], ["N", 0.8333, 0.1667, 0.0713], ["Ga", 0.0, 0.5, 0.1144], ["Ga", 0.1667, 0.8333, 0.1144], ["Ga", 0.0, 0.0, 0.1144], ["Ga", 0.1667, 0.3333, 0.1144], ["Ga", 0.3333, 0.6667, 0.1144], ["Ga", 0.3333, 0.1667, 0.1144], ["Ga", 0.5, 0.5, 0.1144], ["Ga", 0.6667, 0.8333, 0.1144], ["Ga", 0.5, 0.0, 0.1144], ["Ga", 0.6667, 0.3333, 0.1144], ["Ga", 0.8333, 0.6667, 0.1144], ["Ga", 0.8333, 0.1667, 0.1144], ["N", 0.1667, 0.6667, 0.1285], ["N", 0.3333, 1.0, 0.1285], ["N", 0.1667, 0.1667, 0.1285], ["N", 0.3333, 0.5, 0.1285], ["N", 0.5, 0.8333, 0.1285], ["N", 0.5, 0.3333, 0.1285], ["N", 0.6667, 0.6667, 0.1285], ["N", 0.8333, 1.0, 0.1285], ["N", 0.6667, 0.1667, 0.1285], ["N", 0.8333, 0.5, 0.1285], ["N", 0.0, 0.8333, 0.1285], ["N", 1.0, 0.3333, 0.1285], ["Ga", 0.1667, 0.6667, 0.1716], ["Ga", 0.3333, 1.0, 0.1716], ["Ga", 0.1667, 0.1667, 0.1716], ["Ga", 0.3333, 0.5, 0.1716], ["Ga", 0.5, 0.8333, 0.1716], ["Ga", 0.5, 0.3333, 0.1716], ["Ga", 0.6667, 0.6667, 0.1716], ["Ga", 0.8333, 1.0, 0.1716], ["Ga", 0.6667, 0.1667, 0.1716], ["Ga", 0.8333, 0.5, 0.1716], ["Ga", 0.0, 0.8333, 0.1716], ["Ga", 1.0, 0.3333, 0.1716], ["N", 0.0, 0.5, 0.1857], ["N", 0.1667, 0.8333, 0.1857], ["N", 0.0, 0.0, 0.1857], ["N", 0.1667, 0.3333, 0.1857], ["N", 0.3333, 0.6667, 0.1857], ["N", 0.3333, 0.1667, 0.1857], ["N", 0.5, 0.5, 0.1857], ["N", 0.6667, 0.8333, 0.1857], ["N", 0.5, 0.0, 0.1857], ["N", 0.6667, 0.3333, 0.1857], ["N", 0.8333, 0.6667, 0.1857], ["N", 0.8333, 0.1667, 0.1857], ["Ga", 0.0, 0.5, 0.2288], ["Ga", 0.1667, 0.8333, 0.2288], ["Ga", 0.0, 0.0, 0.2288], ["Ga", 0.1667, 0.3333, 0.2288], ["Ga", 0.3333, 0.6667, 0.2288], ["Ga", 0.3333, 0.1667, 0.2288], ["Ga", 0.5, 0.5, 0.2288], ["Ga", 0.6667, 0.8333, 0.2288], ["Ga", 0.5, 0.0, 0.2288], ["Ga", 0.6667, 0.3333, 0.2288], ["Ga", 0.8333, 0.6667, 0.2288], ["Ga", 0.8333, 0.1667, 0.2288], ["N", 0.1667, 0.6667, 0.2429], ["N", 0.3333, 1.0, 0.2429], ["N", 0.1667, 0.1667, 0.2429], ["N", 0.3333, 0.5, 0.2429], ["N", 0.5, 0.8333, 0.2429], ["N", 0.5, 0.3333, 0.2429], ["N", 0.6667, 0.6667, 0.2429], ["N", 0.8333, 1.0, 0.2429], ["N", 0.6667, 0.1667, 0.2429], ["N", 0.8333, 0.5, 0.2429], ["N", 0.0, 0.8333, 0.2429], ["N", 1.0, 0.3333, 0.2429], ["H", 0.3333, 1.0, 0.2654], ["H", 0.1667, 0.1667, 0.2654], ["H", 0.3333, 0.5, 0.2654], ["H", 0.5, 0.8333, 0.2654], ["H", 0.6667, 0.6667, 0.2654], ["H", 0.6667, 0.1667, 0.2654], ["H", 0.8333, 0.5, 0.2654], ["H", 0.0, 0.8333, 0.2654], ["H", 1.0, 0.3333, 0.2654], ["O", 0.3185, 0.6652, 0.6609], ["Al", 0.246, 0.2415, 0.8748], ["Al", 0.0213, 0.2789, 0.7752], ["O", 0.2348, 0.8381, 0.705], ["O", 0.6617, 0.2939, 0.9586], ["O", 0.8545, 0.0035, 0.8259], ["O", 0.663, 0.8239, 0.66], ["O", 0.3049, 0.0996, 0.766], ["O", 0.9395, 0.7302, 0.7033], ["O", 0.8433, 0.182, 0.9635], ["O", 0.1772, 0.6162, 0.7567], ["O", 0.1593, 0.3, 0.9619], ["O", 0.4892, 0.9834, 0.8631], ["O", 0.6432, 0.854, 0.8655], ["O", 0.8042, 0.1811, 0.8605], ["O", 0.6065, 0.2705, 0.7574], ["Al", 0.7843, 0.9554, 0.7891], ["O", 0.709, 0.1381, 0.9181], ["O", 0.3019, 0.9498, 0.9172], ["Al", 0.1773, 0.6934, 0.6772], ["Al", 0.3524, 0.8484, 0.9414], ["O", 0.6595, 0.8445, 0.7623], ["O", 0.424, 0.1179, 0.7106], ["Al", 0.4953, 0.2387, 0.8376], ["O", 0.3127, 0.6892, 0.8655], ["Al", 0.7139, 0.0129, 0.8439], ["Al", 0.8539, 0.1541, 0.7295], ["O", 0.7187, 0.4419, 0.7075], ["O", 0.5124, 0.5586, 0.9598], ["O", 0.5027, 0.0493, 0.66], ["O", 0.5003, 0.9689, 0.7566], ["Al", 0.1891, 0.9511, 0.7873], ["O", 0.8997, 0.0673, 0.705], ["Al", 0.5521, 0.1217, 0.734], ["O", 0.347, 0.1597, 0.8611], ["O", 0.6573, 0.3238, 0.8556], ["Al", 0.7049, 0.4462, 0.7448], ["Al", 0.0936, 0.849, 0.7216], ["O", 0.6528, 0.5815, 0.8598], ["O", 0.2775, 0.1128, 0.6599], ["Al", 0.5098, 0.814, 0.7431], ["O", 0.1732, 0.2973, 0.658], ["O", 0.1773, 0.8071, 0.961], ["O", 0.8857, 0.532, 0.7569], ["Al", 0.4756, 0.8268, 0.8779], ["O", 0.0674, 0.83, 0.7609], ["Al", 0.2667, 0.5631, 0.7784], ["O", 0.8875, 0.103, 0.7658], ["Al", 0.9986, 0.9942, 0.8403], ["O", 0.6352, 0.9818, 0.8086], ["O", 0.0165, 0.5844, 0.6529], ["O", 0.9927, 0.3372, 0.9192], ["Al", 0.2745, 0.5101, 0.8759], ["O", 0.3433, 0.1376, 0.9577], ["O", 0.7363, 0.3364, 0.6576], ["O", 0.4328, 0.6256, 0.7589], ["O", 0.147, 0.0243, 0.7119], ["Al", 0.1349, 0.124, 0.6798], ["O", 0.5388, 0.6412, 0.8113], ["Al", 0.3457, 0.443, 0.7391], ["O", 0.8213, 0.8014, 0.791], ["O", 0.3418, 0.4186, 0.854], ["Al", 0.8295, 0.3177, 0.9398], ["O", 0.4356, 0.6041, 0.8999], ["Al", 0.4607, 0.258, 0.7801], ["Al", 0.3693, 0.0271, 0.8819], ["O", 0.5152, 0.1763, 0.9027], ["O", 0.8102, 0.39, 0.9046], ["O", 0.4696, 0.5296, 0.6585], ["Al", 0.9891, 0.2715, 0.8474], ["Ta", 0.5264, 0.6938, 0.9337], ["O", 0.7851, 0.5454, 0.8134], ["Al", 0.0319, 0.7648, 0.8827], ["O", 0.2249, 0.8468, 0.6538], ["O", 0.9597, 0.3299, 0.7427], ["O", 0.2584, 0.6159, 0.8134], ["O", 0.0383, 0.5587, 0.7027], ["Al", 0.0116, 0.6757, 0.9437], ["O", 0.2177, 0.3568, 0.9003], ["Al", 0.0227, 0.5131, 0.7397], ["Ta", 0.076, 0.2261, 0.9267], ["Al", 0.3201, 0.4101, 0.6789], ["O", 0.4864, 0.0002, 0.961], ["O", 0.7195, 0.7544, 0.9141], ["O", 0.9162, 0.8407, 0.8647], ["Al", 0.4998, 0.5066, 0.8342], ["O", 0.0231, 0.8409, 0.9172], ["O", 0.3677, 0.7025, 0.9588], ["Al", 0.8887, 0.8605, 0.9357], ["O", 0.5204, 0.8193, 0.7063], ["Al", 0.9857, 0.4838, 0.8921], ["O", 0.4969, 0.1478, 0.8065], ["O", 0.0754, 0.6475, 0.9102], ["Al", 0.7522, 0.0362, 0.939], ["O", 0.0489, 0.7009, 0.8109], ["O", 0.6897, 0.5821, 0.7612], ["O", 0.7842, 0.6181, 0.6542], ["Al", 0.8182, 0.9831, 0.6727], ["O", 0.8716, 0.7048, 0.959], ["O", 0.3706, 0.5377, 0.706], ["Al", 0.4816, 0.6922, 0.6797], ["O", 0.2063, 0.385, 0.7663], ["O", 0.9537, 0.498, 0.9597], ["O", 0.9808, 0.0072, 0.6576], ["Al", 0.7321, 0.7573, 0.8742], ["Al", 0.6886, 0.2274, 0.8866], ["O", 0.9316, 0.5918, 0.8663], ["O", 0.2614, 0.275, 0.7063], ["Al", 0.3312, 0.9941, 0.6787], ["Al", 0.6162, 0.6779, 0.7774], ["O", 0.6821, 0.8712, 0.9591], ["Ta", 0.8655, 0.5612, 0.6824], ["O", 0.6997, 0.1511, 0.7128], ["O", 0.004, 0.3112, 0.8107], ["O", 0.074, 0.1674, 0.8573], ["Al", 0.4956, 0.9967, 0.7958], ["O", 0.4854, 0.8459, 0.9165], ["O", 0.4248, 0.3445, 0.7493], ["O", 0.1089, 0.9912, 0.8144], ["O", 0.1798, 0.1277, 0.9094], ["O", 0.3104, 0.8885, 0.8038], ["Al", 0.3082, 0.1676, 0.7288], ["Al", 0.5057, 0.154, 0.9414], ["Al", 0.7634, 0.5083, 0.851], ["Ta", 0.888, 0.6741, 0.785], ["O", 0.1964, 0.857, 0.8634], ["O", 0.4832, 0.3598, 0.8136], ["O", 0.0415, 0.99, 0.9601], ["O", 0.785, 0.113, 0.6565], ["Al", 0.186, 0.0047, 0.9352], ["Al", 0.6765, 0.1697, 0.6733], ["O", 0.0823, 0.4404, 0.8661], ["Ta", 0.2095, 0.7371, 0.8311], ["O", 0.8978, 0.0319, 0.9229]]}, "definitions": "The barrier for holes is the channel's valence edge less the insulator's, and that for electrons is the insulator's conduction edge less the channel's. By our own rule, the glass's valence edge passes over one filled level for every 20 anions, which in oxides usually puts it 0.2 to 0.7 eV under the highest, and with nitrogen can put it further. Its conduction edge passes over up to as many empty levels that are spread over fewer than ten atoms.", "run_times": ["r²SCAN and HSE06 on the channel's crystal (4 atoms): 11 s on 16 vCPUs (Intel Xeon).", "melt, quench and vibrations of the glass with PET-MAD, 6 runs (120 atoms): 1,662 to 2,682 s each on 4 vCPUs (AMD EPYC).", "r²SCAN relaxation of the glass in the DFT code, 6 runs (120 atoms): 97 to 299 s each on 16 vCPUs (AMD EPYC, Intel Xeon).", "levels of the glass in the DFT code, once with HSE06 and twice with dielectric-dependent PBE0, 6 runs (120 atoms): 149 to 371 s each on 16 vCPUs (AMD EPYC, Intel Xeon).", "melt and quench of the insulator on the channel with PET-MAD, 10 runs (302 atoms): 1,329 to 1,986 s each on 16 vCPUs (AMD EPYC).", "r²SCAN relaxation of the stack in the DFT code, 10 runs (392 atoms): 284 to 686 s each on 16 vCPUs (AMD EPYC, Intel Xeon)."]}